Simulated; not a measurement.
{"formula": "Ba4PtSeBr2", "space_group": "P2/m", "property": "relaxed structure and formation energy", "method": {"name": "r²SCAN+rVV10", "program": "our DFT code", "known_error": "On compounds with a large volume per atom in our tests, it missed measured formation enthalpies by 0.06 eV per atom and volumes by 1.7% on average. Its competing phases and elements may have used any of our builds. Put on one zero, their energies agreed within 0.13 meV per atom in nine of ten, but about one magnetic run in fifty ended in another state."}, "notes": ["A learned potential took the relaxation's first steps, and DFT finished it. No distortion of lower symmetry was looked for, except any that an order of spins or orbitals brings, so the crystal may be unstable against one.", "The values with spin–orbit coupling rest on a further run, with no atom moved and the spins started along c. All the others leave it out. In our tests on six compounds, our DFT code and VASP differed by 0.01 eV per atom on average in the coupling's effect on the formation energy.", "The hull is built from a list of measured and predicted phases of these elements, in the same method. Most of those were relaxed by a learned potential and then loosely by DFT, which in a few left the potential's cell as it was.", "In our tests the cohesive energies of 22 transition metals missed by 0.4 eV per atom on average, and a compound carries its elements' errors in proportion.", "The states at the Fermi level are averaged over about 0.1 eV.", "A label such as Ba1 counts that element's sites, in the structure's order.", "The formation energy is relative to bcc Ba, fcc Pt, trigonal Se and solid Br₂.", "Our list of phases has no other structure of this formula, so none was compared."], "caution": "Some of these results are doubtful; see the notes after them.", "structure": {"cell": {"a": 8.208, "b": 4.531, "c": 8.269, "beta": 108.43}, "sites": [["Ba", "2m", 0.2501, 0, 0.7728], ["Ba", "2n", 0.2227, 0.5, 0.2134], ["Pt", "1a", 0, 0, 0], ["Se", "1e", 0.5, 0.5, 0], ["Br", "1f", 0, 0.5, 0.5], ["Br", "1g", 0.5, 0, 0.5]], "relaxed_in": "r²SCAN+rVV10", "before_relaxation": {"source": "a calculated one from the Alexandria database", "space_group": "P2/m", "cell": {"a": 8.296, "b": 4.603, "c": 8.454, "beta": 106.38}, "sites": [["Ba", "2m", 0.2462, 0, 0.7856], ["Ba", "2n", 0.2279, 0.5, 0.2167], ["Pt", "1a", 0, 0, 0], ["Se", "1e", 0.5, 0.5, 0], ["Br", "1f", 0, 0.5, 0.5], ["Br", "1g", 0.5, 0, 0.5]]}}, "values": {"formation_energy_eV_per_atom": -1.781, "energy_above_hull_meV_per_atom": 37, "cohesive_energy_eV_per_atom": 4.37, "band_gap_eV": 0.0, "states_at_fermi_level_per_eV_per_atom": 0.39, "unenhanced_sommerfeld_coefficient_mJ_per_K2_per_mol_of_atoms": 0.92, "density_g_per_cm3": 5.6, "volume_Å3_per_atom": 36.47, "magnetic_order": "ferromagnetic", "kind_of_order_is_decided_in_this_method": false, "net_moment_μB_per_formula_unit": 1.59, "formation_energy_with_spin_orbit_eV_per_atom": -1.766, "band_gap_with_spin_orbit_eV": 0.0, "states_at_fermi_level_with_spin_orbit_per_eV_per_atom": 0.43, "dimensions_of_bonding": 3, "is_polar": false, "nearest_neighbours_Å": {"Ba–Pt": 3.09, "Ba–Se": 3.23, "Ba–Br": 3.39}, "neighbours": {"Ba1": "1 Pt at 3.19 Å, 2 Se at 3.23 Å and 3 Br (2 at 3.39 and 1 at 3.50 Å)", "Ba2": "2 Pt at 3.09 Å, 1 Se at 3.29 Å and 3 Br (1 at 3.42 and 2 at 3.54 Å)", "Pt": "6 Ba (4 at 3.09 and 2 at 3.19 Å) [octahedron, angles 86 to 94°]", "Se": "6 Ba (4 at 3.23 and 2 at 3.29 Å)", "Br1": "6 Ba (4 at 3.39 and 2 at 3.42 Å)", "Br2": "6 Ba (2 at 3.50 and 4 at 3.54 Å)"}, "lowest_mixture_of_other_formulas": [{"formula": "Ba4Pt2Br", "space_group": "R-3m", "share_of_atoms": 0.385, "formation_energy_eV_per_atom": -1.126, "structure_is_from": "Alexandria"}, {"formula": "Ba6Se5Br", "space_group": "C2/m", "share_of_atoms": 0.3, "formation_energy_eV_per_atom": -2.335, "structure_is_from": "Alexandria"}, {"formula": "BaBr2", "space_group": "Pnma", "share_of_atoms": 0.255, "formation_energy_eV_per_atom": -2.556, "structure_is_from": "the Materials Project"}, {"formula": "Ba3Pt", "space_group": "R-3", "share_of_atoms": 0.06, "formation_energy_eV_per_atom": -0.534, "structure_is_from": "our own calculations"}], "energy_above_that_mixture_meV_per_atom": 37}, "notes_on_the_results": {"notes": ["Through its 2 Se and 3 Br, Ba1 shares edges with 8 Ba, and corners with 9 Ba (Ba–Se/Br–Ba 83 to 180°). Through its 1 Se and 3 Br, Ba2 shares edges with 5 Ba, and corners with 10 Ba (Ba–Se/Br–Ba 80 to 180°). That count leaves out Pt.", "The magnetic order is undecided, since a rougher run with opposed spins, which are slight within the atomic spheres, ended near or below parallel spins and wasn't followed up. DFT often gives a metal weak moments that the real one lacks, so this one's may not be real."]}, "run_times": {"relaxation_and_ground_state": ["The learned potential PET-MAD, first guess at the structure, which DFT may not use (8 atoms): 13 s on 4 vCPUs (Intel Xeon).", "Our DFT code, r²SCAN+rVV10 single point, 2 runs (8 atoms): 18 s (120 k-points, light settings) and 25 s (32 k-points, spin-polarised) on 4 vCPUs (Intel Xeon).", "Our DFT code, r²SCAN+rVV10 single point, 8 runs (spin-polarised, light settings): from 8 s (8 atoms, 120 k-points) to 1.7 min (16 atoms, 64 k-points) on 16 vCPUs (Intel Xeon), summing to 3.7 min.", "Our DFT code, r²SCAN+rVV10 relaxation, 4 runs (8 atoms): from 26 s (120 k-points, 9 steps) to 85 s (140 k-points, spin-polarised, 9 steps) on 16 vCPUs (Intel Xeon), summing to 3.6 min.", "Our DFT code, r²SCAN+rVV10 single point with band energies, 3 runs (8 atoms, 300 k-points, spin-polarised): from 16 s (bands at 41 k-points) to 37 s (bands at 251 k-points) on 16 vCPUs, summing to 80 s.", "Our DFT code, r²SCAN+rVV10 single point with density of states (8 atoms, 72 k-points, 576-point k-mesh for the density of states, spin-polarised): 28 s on 16 vCPUs (Intel Xeon).", "Our DFT code, r²SCAN+rVV10+SOC single point with density of states (8 atoms, 72 k-points, 576-point k-mesh for the density of states): 72 s on 16 vCPUs (Intel Xeon).", "Together these used 2.8 vCPU-hours."]}}